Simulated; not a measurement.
{"formula": "Sb2Te2Se", "space_group": "R-3m", "property": "infrared spectrum", "method": {"name": "r²SCAN+rVV10, from the harmonic vibrations at Γ and the Born charges, with the response to a field in r²SCAN", "program": "dft", "known_error": "In our tests of r²SCAN on 200 measured infrared and Raman lines of 41 crystals, half of the frequencies were within 1.6% and nine in ten within 7%, soft ones worst, but no intensity was compared with a measurement."}, "notes": ["By symmetry, the optical modes are 2A1g + 2Eg, seen in Raman spectra alone; and 2A2u + 2Eu, seen in infrared spectra alone.", "The lines are at their harmonic, transverse frequencies. Stability away from Γ wasn't calculated. Intensities are areas, averaged over directions and for a mole of the formula as it's written. A relative one has the largest as 100, and is null where symmetry forbids the line. Brackets give the direction of the field that is absorbed. Only the main shares of the kinetic energy are given. A line with no motion named may still stretch bonds.", "The remaining notes are on the crystal's structure and ground state.", "The ground state's two gaps alone don't show whether spin–orbit coupling has inverted the bands.", "Without spin–orbit coupling, a narrow gap in r²SCAN+rVV10 of a compound of Sb, Te, Hg or Tl can be too wide as well as too narrow.", "With spin–orbit coupling a gap in r²SCAN+rVV10 is usually too narrow, unless the bands are inverted, so it needn't be nearer the real one than the gap without."], "caution": "Some of these results are doubtful; see the notes after them.", "values": {"infrared_active_lines": 4, "strongest_line_cm-1": null}, "structure": {"cell": {"a": 4.199, "c": 30.501}, "sites": [["Sb", "6c", 0, 0, 0.3919], ["Te", "6c", 0, 0, 0.218], ["Se", "3a", 0, 0, 0]], "relaxed_in": "r²SCAN+rVV10", "starting_structure": "a measured one from the Crystallography Open Database"}, "ground_state": {"method": "r²SCAN+rVV10", "program": "dft", "energy_above_hull_meV_per_atom": 0, "magnetic_order": "none"}, "notes_on_the_results": {"notes": ["In r²SCAN+rVV10 the least direct gap is only 0.19 eV, which is too small for us to rely on the response to a field. So the spectrum's numbers are only as calculated, and none but the number of lines counts as a value.", "The Born charges, as means over directions and each element's atoms, are 6.05 for Sb, −3.20 for Te and −5.70 for Se.", "Spin–orbit coupling more than halves the gap in r²SCAN+rVV10, so these values, which leave it out, may be far off.", "The remaining notes are on the crystal's structure and ground state.", "Learned potentials relaxed some other structures of this formula and put them higher, and DFT didn't calculate them, so one may still be lower."]}, "run_times": {"this_property": ["r²SCAN+rVV10 finite-difference Γ-point phonons with their ground state (5 atoms, 338 k-points): 1.8 min on 16 vCPUs (AMD EPYC).", "r²SCAN DFPT permittivity and Born charges with their ground state (5 atoms, 338 k-points, 10,584-point k-mesh for the field's response in a reduced basis): 43 min on 32 vCPUs (AMD EPYC).", "Together these used 23 vCPU-hours."]}}